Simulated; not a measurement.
{"conductor": "Cu2Al3 (D513)", "space_group": "P-3m1 (164)", "shape": "a free-standing (10-10) film with both faces ending in Al", "atoms_in_the_bare_cut's_repeat": "Al16Cu10", "nominal_thickness_nm_at_r²SCAN's_lattice": 1.84, "series": ["The (10-10) films of Cu2Al3 (D513) with both faces ending in Al", "Conductors' bare films of about 1.8 nm in thickness"], "about": "The ballistic conductance counts the channels that are open along the current, with the atoms at rest. It's the most that this perfect periodic structure could pass, with ideal contacts, and isn't a resistivity: a real line conducts far less once it's longer than a mean free path, and roughness can scatter its surface's states most.", "method": "Plane-wave PAW DFT in VASP, in r²SCAN, PBEsol and RPBE, at 450 eV, with the datasets Al and Cu, about 15 Å of vacuum and no dipole correction. The structure is r²SCAN's, and in PBEsol and RPBE it's scaled evenly to that method's own bulk volume, without being relaxed again. The self-consistent run, which gives the work function, has a Gaussian smearing of 0.06 eV, and k-points that span 60 Å or more. In its fixed potential we took the bands and their slopes at 99 k-points in r²SCAN. Our own script then continued each level linearly across its cell of that mesh, found the chemical potential at 300 K, and averaged the number of open channels over the electrons' energies. The bulk's values are calculated likewise, along the same direction. The nominal thickness is that of a layer that holds the conductor's atoms at the bulk's mean volume for an atom. The excess energy is at 0 K, over as much of the bulk crystal as its atoms make, with the rest as Al metal. That is a lower bound, as the conductor may form a richer compound before it can stand beside that element. 1 fΩ m² is 10⁻¹⁵ Ω m², and one quantum is 77.5 µS.", "structure_found_by": "It's a flat cut through the crystal. It keeps r²SCAN's bulk lattice along its plane, in the shortest repeat. PBEsol relaxed all its atoms, both as cut and from a shaken start with no symmetry. The shaken one ended no lower, to within 8 meV, so r²SCAN then relaxed the other. Longer repeats and other packings weren't searched, so it needn't be the lowest form, and a real film might reconstruct or break up. r²SCAN's relaxation has 0.1 eV of smearing, and k-points that span 40 Å or more. With those it also tried a start with parallel moments and one with mixed signs. No moment of 0.1 μB stayed that lowers the cell by 3 meV, so the final runs start with no spin.", "tests": "Our sums gave free electrons' exact conductance within 1% in one, two and three dimensions, but they can miscount at a node or a small gap, usually upwards, unless the mesh there is very fine. Several metals' bulk conductances are within about 1% of those that a second code, our DFT code, gave by another method, and CoSi's and CuAl2's within 3%. A finer mesh moved most tested bulks' by at most about 1%. In seven films, of Cu, Ru, Mo, NiAl, MoP, CoSi and NbAs, a cutoff of 600 eV, 5 Å more vacuum, denser k-points or a finer mesh for the bands moved r²SCAN's conductance by at most 1.1%, its excess energy by 0.4% and its work function by 0.03 eV (0.7%). ", "lab_check": "The conductance hasn't been checked against measurements. The work functions missed our check, on 24 clean faces of ten elements, in films of 1.5 nm or more, against Derry, Kern and Worth's recommended values (as arXiv:1902.07811 quotes them). On average r²SCAN's were 0.28 eV (5.9%) off, PBEsol's 0.20 eV (4.2%) and RPBE's 0.41 eV (8.7%), mostly too low, where our mark was 5%. Their changes between faces were 38 to 43% off, against a mark of 35%, though about 89% had the right sign.", "results": {"r²SCAN": {"ballistic_conductance_along": {"[1-210]": {"in_quanta_of_2e2_over_h_per_nm_of_width": 14.4, "per_area_of_the_cross_section_per_fOhm_m2": 0.605, "the_bulk's_per_fOhm_m2": 0.547, "over_the_bulk's": 1.11, "quanta_with_the_chemical_potential_shifted_by_eV": {"-0.2": 13.2, "-0.1": 13.5, "+0.1": 14.3, "+0.2": 13.7}, "conductivity_over_the_bulk's_if_all_states_had_one_lifetime": 0.827}, "[0001]": {"in_quanta_of_2e2_over_h_per_nm_of_width": 9.53, "per_area_of_the_cross_section_per_fOhm_m2": 0.4, "the_bulk's_per_fOhm_m2": 0.532, "over_the_bulk's": 0.753, "quanta_with_the_chemical_potential_shifted_by_eV": {"-0.2": 8.61, "-0.1": 8.72, "+0.1": 8.29, "+0.2": 7.54}, "conductivity_over_the_bulk's_if_all_states_had_one_lifetime": 0.447}}, "density_of_states_at_the_chemical_potential_per_eV_and_atom_of_the_conductor": 0.346, "the_bulk's_density_of_states": 0.19, "work_function_eV": 4.38, "excess_energy_eV_per_atom": 0.14, "excess_energy_per_nominal_surface_J_m2": 1.42}, "PBEsol": {"lengths_scaled_by": 1.0001, "ballistic_conductance_along": {"[1-210]": {"in_quanta_of_2e2_over_h_per_nm_of_width": 14.7, "per_area_of_the_cross_section_per_fOhm_m2": 0.616, "the_bulk's_per_fOhm_m2": 0.58, "over_the_bulk's": 1.06, "quanta_with_the_chemical_potential_shifted_by_eV": {"-0.2": 14.0, "-0.1": 13.7, "+0.1": 14.7, "+0.2": 14.3}, "conductivity_over_the_bulk's_if_all_states_had_one_lifetime": 0.838}, "[0001]": {"in_quanta_of_2e2_over_h_per_nm_of_width": 9.73, "per_area_of_the_cross_section_per_fOhm_m2": 0.409, "the_bulk's_per_fOhm_m2": 0.572, "over_the_bulk's": 0.714, "quanta_with_the_chemical_potential_shifted_by_eV": {"-0.2": 9.24, "-0.1": 9.44, "+0.1": 8.63, "+0.2": 8.08}, "conductivity_over_the_bulk's_if_all_states_had_one_lifetime": 0.458}}, "density_of_states_at_the_chemical_potential_per_eV_and_atom_of_the_conductor": 0.359, "the_bulk's_density_of_states": 0.234, "work_function_eV": 4.33, "excess_energy_eV_per_atom": 0.138, "excess_energy_per_nominal_surface_J_m2": 1.4}, "RPBE": {"lengths_scaled_by": 1.0197, "ballistic_conductance_along": {"[1-210]": {"in_quanta_of_2e2_over_h_per_nm_of_width": 14.4, "per_area_of_the_cross_section_per_fOhm_m2": 0.594, "the_bulk's_per_fOhm_m2": 0.608, "over_the_bulk's": 0.976, "quanta_with_the_chemical_potential_shifted_by_eV": {"-0.2": 14.0, "-0.1": 13.6, "+0.1": 14.5, "+0.2": 14.5}, "conductivity_over_the_bulk's_if_all_states_had_one_lifetime": 0.8}, "[0001]": {"in_quanta_of_2e2_over_h_per_nm_of_width": 9.74, "per_area_of_the_cross_section_per_fOhm_m2": 0.401, "the_bulk's_per_fOhm_m2": 0.614, "over_the_bulk's": 0.654, "quanta_with_the_chemical_potential_shifted_by_eV": {"-0.2": 9.0, "-0.1": 9.52, "+0.1": 8.74, "+0.2": 8.71}, "conductivity_over_the_bulk's_if_all_states_had_one_lifetime": 0.426}}, "density_of_states_at_the_chemical_potential_per_eV_and_atom_of_the_conductor": 0.374, "the_bulk's_density_of_states": 0.274, "work_function_eV": 4.26, "excess_energy_eV_per_atom": 0.114, "excess_energy_per_nominal_surface_J_m2": 1.11}}, "agreement_on_the_conductance_per_area": {"[1-210]": {"range_across_methods_as_percent_of_their_mean": 4, "it_is": "within 3% of the bulk's in at least one method"}, "[0001]": {"range_across_methods_as_percent_of_their_mean": 2, "it_is": "below the bulk's in every method"}}, "inside_the_film": {"about": "In r²SCAN. The shares of the conductance along [1-210] weigh each state by its projections on the atoms' spheres, which favour d orbitals.", "layers": 16, "spacings_of_the_top_layers_in_the_bulk_and_here_A": [[1.182, 1.183], [1.182, 1.215], [1.182, 1.209]], "percent_of_the_conductance_by_layer_from_the_top": [["Al", 5.5], ["AlCu", 10.3], ["AlCu", 8.4], ["Al", 2.5], ["AlCu", 7.1], ["AlCu", 7.6], ["Al", 1.6], ["AlCu", 7.0], ["AlCu", 7.0], ["Al", 1.6], ["AlCu", 7.6], ["AlCu", 7.1], ["Al", 2.5], ["AlCu", 8.4], ["AlCu", 10.3], ["Al", 5.5]]}, "structure_in_r²SCAN": {"repeat_A": [[4.0963, 0.0, 0.0], [0.0, 4.9895, 0.0]], "currents'_directions": {"[1-210]": [1.0, 0.0, 0.0], "[0001]": [0.0, 1.0, 0.0]}, "atoms_A": [["Al", 2.048, -0.025, 7.379], ["Cu", 0.0, 4.251, 8.603], ["Al", 0.0, 1.759, 8.521], ["Cu", 2.048, 0.774, 9.823], ["Al", 2.048, 3.235, 9.731], ["Al", 0.0, -0.003, 10.987], ["Cu", 2.048, 4.199, 12.201], ["Al", 2.048, 1.749, 12.152], ["Cu", 0.0, 0.787, 13.377], ["Al", 0.0, 3.234, 13.371], ["Al", 2.048, -0.001, 14.565], ["Cu", 0.0, 4.192, 15.766], ["Al", 0.0, 1.748, 15.744], ["Cu", 2.048, 0.797, 16.934], ["Al", 2.048, 3.242, 16.956], ["Al", 0.0, 0.001, 18.135], ["Cu", 2.048, 4.203, 19.323], ["Al", 2.048, 1.755, 19.329], ["Cu", 0.0, 0.791, 20.499], ["Al", 0.0, 3.24, 20.548], ["Al", 2.048, 0.003, 21.713], ["Cu", 0.0, 4.215, 22.877], ["Al", 0.0, 1.755, 22.969], ["Cu", 2.048, 0.738, 24.097], ["Al", 2.048, 3.231, 24.179], ["Al", 0.0, 0.025, 25.321]]}, "run_times": ["r²SCAN relaxation of a bulk crystal, in VASP, 4 runs (1 to 5 atoms): 12 to 263 s each on 16 vCPUs (AMD EPYC).", "r²SCAN bands of a bulk crystal, in VASP (5 atoms): 396 s on 32 vCPUs (AMD EPYC).", "PBEsol relaxation of a bulk crystal, in VASP, 4 runs (1 to 5 atoms): 6 to 96 s each on 16 vCPUs (AMD EPYC).", "PBEsol bands of a bulk crystal, in VASP (5 atoms): 164 s on 32 vCPUs (AMD EPYC).", "RPBE relaxation of a bulk crystal, in VASP, 4 runs (1 to 5 atoms): 6 to 106 s each on 16 vCPUs (AMD EPYC, Intel Xeon).", "RPBE bands of a bulk crystal, in VASP (5 atoms): 156 s on 32 vCPUs (AMD EPYC).", "PBEsol relaxation of a film, in VASP, 2 runs (26 atoms): 680 to 921 s each on 32 vCPUs (AMD EPYC, Intel Xeon).", "r²SCAN relaxation of a film, in VASP (26 atoms): 1,013 s on 32 vCPUs (AMD EPYC).", "r²SCAN single point of a film, in VASP, 2 runs (26 atoms): 1,177 to 1,295 s each on 32 vCPUs (AMD EPYC).", "r²SCAN bands of a film, in VASP (26 atoms): 2,312 s on 32 vCPUs (AMD EPYC).", "r²SCAN single point of a bulk crystal, in VASP, 2 runs (1 to 5 atoms): 20 to 642 s each on 16 vCPUs (AMD EPYC).", "PBEsol bands of a film, in VASP (26 atoms): 1,353 s on 32 vCPUs (AMD EPYC).", "PBEsol single point of a bulk crystal, in VASP, 2 runs (1 to 5 atoms): 5 to 229 s each on 16 vCPUs (AMD EPYC).", "RPBE bands of a film, in VASP (26 atoms): 1,038 s on 32 vCPUs (AMD EPYC).", "RPBE single point of a bulk crystal, in VASP, 2 runs (1 to 5 atoms): 37 to 186 s each on 16 vCPUs (AMD EPYC, Intel Xeon)."]}